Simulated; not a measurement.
{"step": "TaI4* → TaI3* + I*", "face": "TaSi₂(10-12)", "about": "Part of a network of reactions for the thermal atomic layer deposition of TaSi2 on itself. The slab was cut from the crystal at rev-vdW-DF2's lattice (a = 4.800, c = 6.586 Å), and is 7.6 Å thick, with its lowest 52% of atoms held and Si outermost. In rev-vdW-DF2 it had the lowest surface energy of 24 endings of 6 low-index faces that aren't polar, each in its smallest cell, at chemical potentials midway between those of the film's equilibria with its two neighbouring solids. In rev-vdW-DF2's tests of this slab with Cl, CO and an adatom, a finer k-mesh than the energies' moved an energy of adsorption by up to 0.009 eV (0.6%), a wider cell (where the site was the same) by 0.01 eV (0.7%), and more held layers by 0.06 eV (3.8%), where the percentages are of those energies' mean size.", "method": "Plane-wave PAW DFT in our DFT code. rev-vdW-DF2 made the structures and vibrations, from starts that learned potentials proposed, and r²SCAN+rVV10, optB88-vdW and RPBE are single points on those structures. optB88-vdW is close kin to rev-vdW-DF2, so their agreement shows little, and RPBE has no dispersion, so it binds large fragments too weakly. A star marks what is adsorbed. Each fragment is alone in its cell on a clean face, where a film that grows is crowded and rough. Energies are electronic, with no zero-point energy unless they say so. The slab is Ta27Si60, with its lowest 45 atoms held, in a cell of 1.53 nm² by 25 Å, with a dipole correction. Its k-mesh is 2×2 shifted for structures and 3×3 shifted for energies, which are extrapolated from a Gaussian smearing of 0.2 eV. Each energy had a search for lower electronic states. rev-vdW-DF2's also tested for a magnet, and the other methods have spin only where it found one. Wavenumbers are with the slab held still, so by the reduced mass the stretch of a bond to one of its atoms is too low, by up to about half where that atom is much the lighter. Reactants and products are each at their lowest found, and apart, from runs that aren't among those timed here. Atoms count as bonded within 1.22 times the sum of their covalent radii plus 0.1 Å, and hollows of different stacking aren't told apart.", "search": "The learned potential PET-MAD began 18 scans and 40 guesses with the bonds half made, and refined the lowest, which it also tried at 24 other places. Another learned potential climbed from 32 copies of the lowest tops. DFT tried 3 of the lowest paths, and a lower one may exist. Moves between sites and conformers are taken to be faster than the step. One calculator jumped between all these structures, which is the likely cause of any warning on its trajectory's energy.", "known_errors": ["Against 15 barriers of small molecules on Ru, Rh, Ir and NiAl, derived from measurements (three are those of functionals that match molecular beams, one of them RPBE), the mean absolute error was 0.41 eV (46% of the mean size) in rev-vdW-DF2, 0.50 (55%) in r²SCAN+rVV10, 0.35 (39%) in optB88-vdW and 0.16 (18%) in RPBE. On average rev-vdW-DF2 put the 7 from the gas 0.56 eV (77%) too low, the 5 splittings on the surface 0.29 eV (31%) too low and the 3 recombinations 0.28 eV (22%) too high. In rev-vdW-DF2, 29 differences between them of over 0.2 eV (0.87 on average) were 58% off, and 86% had the right sign. So rev-vdW-DF2 missed our pass mark (0.2 eV and 25%, with differences under 50% off and 85% right in sign). RPBE met it. Trends between faces are barely tested. No measured case had a halogen, a precursor or a large ligand, or was on Mo or a silicide.", "In all 26 whole reactions that were checked against tabulated enthalpies (of metal halides, carbonyls and RuO₄), all four methods put the way from the gaseous precursor to the film too far uphill, by a mean 1.6 to 1.9 eV a molecule (47% to 57% of the mean size). Their spread doesn't show this error, and how it's shared among the steps is unknown.", "A random 162 steps were searched again on PET-MAD alone, about three times as hard and from another seed. In rev-vdW-DF2 its top was over 0.1 eV lower (about 14% of a typical barrier) in 24, and that much higher in 11. Only 10 of the lower ones were converged saddles that lead to the products, and those were at most 0.5 eV lower.", "As a test of the program alone, VASP made r²SCAN+rVV10 single points on the same structures for 1099 steps of smaller fragments without spin. Its barriers differed from our DFT code's by a mean 0.004 eV (0.6% of their mean size), and by at most 0.03."], "outcome": "The top is a saddle that was converged on DFT's forces, with a negative curvature along its mode. DFT relaxations from its two sides gave the structures before and after it. Those could stop at 0.05 eV/Å, so either may be a shelf and no true minimum.", "top_above_the_reactants_eV": {"rev-vdW-DF2": 0.02, "r²SCAN+rVV10": 0.01, "optB88-vdW": 0.0, "RPBE": 0.0, "range": "0.02 eV, of values near zero (0.02 eV without RPBE)"}, "reaction_energy_eV": {"rev-vdW-DF2": -0.52, "r²SCAN+rVV10": -0.68, "optB88-vdW": -0.58, "RPBE": -0.38, "range": "0.30 eV, 56% of their mean size (0.16 eV without RPBE)", "signs": "agree"}, "rates": {"about": "By transition-state theory, at kT/h over the highest in free energy of the top and the two sides, with no tunnelling, diffusion or count of equivalent paths. Where two fragments meet, a constant is per site, and is to be multiplied by both coverages. The adsorbate's atoms vibrate harmonically on a rigid slab, with imaginary modes and those under 50 cm⁻¹ raised to that, which understates the entropy of what is loosely bound.", "°C": [200, 300, 400], "forward": {"rev-vdW-DF2_zero_point_change_to_the_top_eV": 0.0, "rev-vdW-DF2_prefactor_over_the_top_at_300_°C_per_s": "1.6e+12", "log10_rate_constant_per_s": {"rev-vdW-DF2": [12.1, 12.1, 12.1], "r²SCAN+rVV10": [12.1, 12.1, 12.1], "optB88-vdW": [12.2, 12.2, 12.2], "RPBE": [12.2, 12.2, 12.2], "range": [0.1, 0.1, 0.1], "range_without_RPBE": [0.1, 0.1, 0.1]}}, "backward": {"rev-vdW-DF2_zero_point_change_to_the_top_eV": -0.01, "rev-vdW-DF2_prefactor_over_the_top_at_300_°C_per_s": "2.9e+12", "log10_rate_constant_per_s": {"rev-vdW-DF2": [6.9, 7.9, 8.6], "r²SCAN+rVV10": [5.2, 6.4, 7.4], "optB88-vdW": [6.3, 7.4, 8.2], "RPBE": [8.5, 9.2, 9.7], "range": [3.3, 2.8, 2.3], "range_without_RPBE": [1.7, 1.5, 1.2]}}}, "in_rev-vdW-DF2": {"apart": {"TaI4*": "Ta to 5 Si and 2 Ta; I to 1 Ta; I to 1 Si (×2); I to 1 Si and 1 Ta", "TaI3*": "Ta to 4 Si and 2 Ta; I to 1 Ta (×2)", "I*": "I to 1 Si and 2 Ta"}, "along_the_path": {"before": {"eV_against_the_top_on_the_structures_mesh": -0.01, "parting_Ta1–I5_Å": 3.16, "bonded": "Ta to 5 Si and 2 Ta; I to 1 Ta; I to 1 Si (×2); I to 1 Si and 1 Ta"}, "top": {"eV_against_the_top_on_the_structures_mesh": 0.0, "parting_Ta1–I5_Å": 3.49, "bonded": "Ta to 5 Si and 2 Ta; I to 1 Ta; I to 1 Si (×2); I to 1 Si and 1 Ta"}, "after": {"eV_against_the_top_on_the_structures_mesh": -0.05, "parting_Ta1–I5_Å": 4.15, "bonded": "Ta to 5 Si and 2 Ta; I to 1 Ta; I to 1 Si (×2); I to 1 Si and 1 Ta"}}, "at_the_top": {"bonds_to_the_slab_Å": {"Ta1–Si(s)": [2.52, 2.52, 2.73, 2.8, 2.94], "Ta1–Ta(s)": [3.06, 3.14], "I2–Ta(s)": [2.96], "I3–Si(s)": [2.66], "I4–Ta(s)": [2.97], "I4–Si(s)": [3.11], "I5–Si(s)": [2.58]}, "own_bonds_Å": {"Ta1–I2": 2.97, "Ta1–I3": 3.1, "Ta1–I4": 2.97, "Ta1–I5": 3.49}, "bader_charge_e": -0.59, "bader_charges_e": {"Ta1": 1.02, "I2": -0.41, "I3": -0.4, "I4": -0.39, "I5": -0.4}, "work_function_eV": {"clean": 4.94, "with_it": 4.92}, "d_band_centre_of_the_bonded_atoms_when_clean_eV": 0.62, "largest_move_of_a_slab_atom_Å": 0.34, "wavenumbers_cm-1": "14i 32 39 47 58 65 78 81 87 102 108 118 121 134 155", "structure_Å": "Ta1 0.00 0.00 0.90; I2 -2.56 -0.62 2.28; I3 2.59 0.04 2.59; I4 -0.02 2.69 2.18; I5 0.20 -3.11 2.47; Si(s) -0.15 -0.03 -1.61; Ta(s) 0.65 2.52 -0.71; Ta(s) -2.53 -1.01 -0.65; Si(s) 1.67 -1.50 -0.65; Si(s) 2.53 0.84 0.06; Si(s) -0.65 -2.75 0.06; Si(s) -1.82 1.46 -0.05"}}, "doubts": ["Some of these results are doubtful; see the notes after them."], "notes_on_the_results": {"doubts": ["TaI3* moves distant atoms of the slab by up to 0.84 Å, so its energy may include a change of the face itself.", "I* moves an atom of the slab by 1.39 Å, so it doesn't simply lie on the face as that was cut."]}, "run_times": ["a search for a fragment's poses with the learned potential PET-MAD (92 atoms): 670 s on 16 vCPUs (AMD EPYC).", "a search for a step's saddles with the learned potential PET-MAD (92 atoms): 1,548 s on 16 vCPUs (AMD EPYC).", "rev-vdW-DF2 search for a saddle and its ends in our DFT code, with the learned potential PET-MAD choosing the steps, 2 runs (92 atoms): 627 to 1,198 s each on 16 vCPUs (AMD EPYC).", "rev-vdW-DF2 relaxation of a slab in our DFT code (87 atoms): 36 s on 16 vCPUs (AMD EPYC).", "rev-vdW-DF2 single point on a slab in our DFT code, with a search for lower electronic states, 3 runs (87 to 92 atoms): 24 to 390 s each on 16 vCPUs (AMD EPYC).", "r²SCAN+rVV10 single point on a slab in our DFT code, with a search for lower electronic states, 2 runs (87 to 92 atoms): 135 to 232 s each on 16 vCPUs (AMD EPYC).", "optB88-vdW single point on a slab in our DFT code, with a search for lower electronic states, 2 runs (87 to 92 atoms): 43 to 123 s each on 16 vCPUs (AMD EPYC).", "RPBE single point on a slab in our DFT code, with a search for lower electronic states, 2 runs (87 to 92 atoms): 48 to 74 s each on 16 vCPUs (AMD EPYC).", "searches for saddles and their ends with a learned potential, and not DFT (92 atoms): 21 s on one shared H100.", "rev-vdW-DF2 force constants of an adsorbate by finite differences in our DFT code (92 atoms): 860 s on 16 vCPUs (Intel Xeon)."]}